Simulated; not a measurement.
{"formula": "RuAsS", "space_group": "P2_1/c", "property": "infrared spectrum", "method": {"name": "r²SCAN, from the harmonic vibrations at Γ and the Born charges", "program": "dft", "known_error": "In our tests of r²SCAN on 200 measured infrared and Raman lines of 41 crystals, half of the frequencies were within 1.6% and nine in ten within 7%, soft ones worst, but no intensity was compared with a measurement."}, "notes": ["By symmetry, the optical modes are 9Ag + 9Bg, seen in Raman spectra alone; and 8Au + 7Bu, seen in infrared spectra alone.", "Only a few kinds of bond are examined in naming a mode's motion, so it may also stretch others.", "The lines are at their harmonic, transverse frequencies. Stability away from Γ wasn't calculated. Intensities are areas, averaged over directions and for a mole of the formula as it's written. A relative one has the largest as 100, and is null where symmetry forbids the line. Brackets give the direction of the field that is absorbed. Only the main shares of the kinetic energy are given."], "structure": {"cell": {"a": 5.924, "b": 5.91, "c": 5.97, "beta": 111.15}, "sites": [["Ru", "4e", 0.216, 0.0052, 0.2036], ["As", "4e", 0.35, 0.6259, 0.1283], ["S", "4e", 0.1573, 0.126, 0.815]], "relaxed_in": "r²SCAN", "starting_structure": "a calculated one from the Materials Project"}, "values": {"infrared_active_lines": 15, "strongest_line_cm-1": 261, "its_intensity_km_per_mol": 330, "total_intensity_km_per_mol": 1578, "highest_polar_longitudinal_frequency_cm-1": 444, "lines": [{"frequency_cm-1": 144, "symmetry": "Ag", "relative_intensity": null, "raman_active": true, "kinetic_energy": "As 66%, Ru 24%"}, {"frequency_cm-1": 147, "symmetry": "Bg", "relative_intensity": null, "raman_active": true, "kinetic_energy": "As 56%, Ru 29%, S 15%"}, {"frequency_cm-1": 161, "symmetry": "Au (∥ b)", "relative_intensity": 0, "raman_active": false, "kinetic_energy": "Ru 57%, As 36%"}, {"frequency_cm-1": 172, "symmetry": "Ag", "relative_intensity": null, "raman_active": true, "kinetic_energy": "Ru 49%, As 44%"}, {"frequency_cm-1": 172, "symmetry": "Bg", "relative_intensity": null, "raman_active": true, "kinetic_energy": "Ru 51%, As 40%"}, {"frequency_cm-1": 174, "symmetry": "Au (∥ b)", "relative_intensity": 7, "raman_active": false, "kinetic_energy": "As 66%, Ru 27%"}, {"frequency_cm-1": 210, "symmetry": "Bg", "relative_intensity": null, "raman_active": true, "kinetic_energy": "As 80%, Ru 19%"}, {"frequency_cm-1": 211, "symmetry": "Ag", "relative_intensity": null, "raman_active": true, "kinetic_energy": "As 79%, Ru 20%"}, {"frequency_cm-1": 215, "symmetry": "Bu (⊥ b)", "relative_intensity": 31, "raman_active": false, "kinetic_energy": "As 81%, Ru 16%"}, {"frequency_cm-1": 218, "symmetry": "Au (∥ b)", "relative_intensity": 14, "raman_active": false, "kinetic_energy": "Ru 65%, As 30%"}, {"frequency_cm-1": 225, "symmetry": "Bu (⊥ b)", "relative_intensity": 2, "raman_active": false, "kinetic_energy": "Ru 94%"}, {"frequency_cm-1": 236, "symmetry": "Ag", "relative_intensity": null, "raman_active": true, "kinetic_energy": "Ru 42%, As 42%, S 16%"}, {"frequency_cm-1": 237, "symmetry": "Au (∥ b)", "relative_intensity": 0, "raman_active": false, "kinetic_energy": "As 57%, Ru 41%"}, {"frequency_cm-1": 237, "symmetry": "Bu (⊥ b)", "relative_intensity": 55, "raman_active": false, "kinetic_energy": "As 73%, Ru 23%"}, {"frequency_cm-1": 241, "symmetry": "Ag", "relative_intensity": null, "raman_active": true, "kinetic_energy": "As 51%, Ru 49%"}, {"frequency_cm-1": 243, "symmetry": "Bg", "relative_intensity": null, "raman_active": true, "kinetic_energy": "As 47%, Ru 44%"}, {"frequency_cm-1": 253, "symmetry": "Bg", "relative_intensity": null, "raman_active": true, "kinetic_energy": "Ru 54%, As 43%"}, {"frequency_cm-1": 255, "symmetry": "Au (∥ b)", "relative_intensity": 61, "raman_active": false, "kinetic_energy": "As 59%, Ru 34%"}, {"frequency_cm-1": 261, "symmetry": "Bu (⊥ b)", "relative_intensity": 100, "raman_active": false, "kinetic_energy": "As 60%, Ru 38%"}, {"frequency_cm-1": 273, "symmetry": "Ag", "relative_intensity": null, "raman_active": true, "kinetic_energy": "Ru 80%"}, {"frequency_cm-1": 276, "symmetry": "Bg", "relative_intensity": null, "raman_active": true, "kinetic_energy": "Ru 81%, As 18%"}, {"frequency_cm-1": 322, "symmetry": "Bg", "relative_intensity": null, "raman_active": true, "kinetic_energy": "S 80%, Ru 18%", "motion": "stretches Ru–S"}, {"frequency_cm-1": 324, "symmetry": "Ag", "relative_intensity": null, "raman_active": true, "kinetic_energy": "S 70%, Ru 26%", "motion": "stretches Ru–S"}, {"frequency_cm-1": 334, "symmetry": "Au (∥ b)", "relative_intensity": 3, "raman_active": false, "kinetic_energy": "S 86%", "motion": "stretches Ru–S"}, {"frequency_cm-1": 334, "symmetry": "Bu (⊥ b)", "relative_intensity": 67, "raman_active": false, "kinetic_energy": "S 84%", "motion": "stretches Ru–S"}, {"frequency_cm-1": 338, "symmetry": "Ag", "relative_intensity": null, "raman_active": true, "kinetic_energy": "S 90%", "motion": "stretches As–S"}, {"frequency_cm-1": 355, "symmetry": "Au (∥ b)", "relative_intensity": 24, "raman_active": false, "kinetic_energy": "S 87%", "motion": "stretches As–S"}, {"frequency_cm-1": 358, "symmetry": "Bu (⊥ b)", "relative_intensity": 20, "raman_active": false, "kinetic_energy": "S 91%", "motion": "stretches As–S"}, {"frequency_cm-1": 375, "symmetry": "Bg", "relative_intensity": null, "raman_active": true, "kinetic_energy": "S 88%", "motion": "stretches As–S"}, {"frequency_cm-1": 402, "symmetry": "Ag", "relative_intensity": null, "raman_active": true, "kinetic_energy": "S 96%", "motion": "stretches Ru–S"}, {"frequency_cm-1": 423, "symmetry": "Au (∥ b)", "relative_intensity": 33, "raman_active": false, "kinetic_energy": "S 85%", "motion": "stretches Ru–S"}, {"frequency_cm-1": 427, "symmetry": "Bu (⊥ b)", "relative_intensity": 60, "raman_active": false, "kinetic_energy": "S 85%", "motion": "stretches Ru–S"}, {"frequency_cm-1": 447, "symmetry": "Bg", "relative_intensity": null, "raman_active": true, "kinetic_energy": "S 94%", "motion": "stretches Ru–S"}]}, "ground_state": {"method": "r²SCAN", "program": "dft", "energy_above_hull_meV_per_atom": 0, "magnetic_order": "none"}, "notes_on_the_results": {"notes": ["The Born charges, as means over directions and each element's atoms, are −5.20 for Ru, 3.12 for As and 2.08 for S.", "The remaining notes are on the crystal's structure and ground state.", "At its size, the gap in r²SCAN is typically 20 to 40% too narrow, by our tests, and can be under half the real one."]}, "run_times": {"this_property": ["r²SCAN DFPT Γ-point phonons, permittivity and Born charges with their ground state (12 atoms, 128 k-points, further k-points of its own for the field's response): 67 s on 16 vCPUs (AMD EPYC)."]}}